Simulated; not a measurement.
{"formula": "Bi3In5S12", "space_group": "C2/m", "property": "point defect", "of": {"defect": "interstitial In"}, "method": {"name": "r²SCAN supercell at one k-point, searched from several starting structures in PBEsol, corrected for its size, and set against HSE06's band edges", "program": "VASP 6.6.1, with our DFT code for the band edges and the permittivity, and pydefect 0.10.1 for the correction"}, "notes": ["Charges from +3 to +1 were calculated, in a supercell of 120 atoms whose images lie 11.7 Å apart. There, at one mean-value k-point, away from Γ, VASP relaxed eight defect structures with PBEsol, and then, with r²SCAN, the best at each charge that the defect held. A relaxation stops, often at its first step in the second functional, once it is predicted to gain under 4 meV more in the first or 8 meV in the second, and that gain is counted. One that runs out of steps may have up to 50 meV left. The size correction (after Kumagai and Oba) uses a static permittivity of 28 to 62 by axis.", "Each charge's spin was chosen at a k-point that splits degenerate levels, and in PBEsol unless another came close there, so a higher one may be the true one. Only its likeliest places were calculated, so a lower one may have been missed. Only the nearest neighbours are listed, so longer bonds may be left out.", "The remaining notes are on the crystal's structure and ground state.", "With spin–orbit coupling a gap in r²SCAN is usually too narrow, so it needn't be nearer the real one than the gap without."], "caution": "Some of these results are doubtful; see the notes after them.", "structure": {"cell": {"a": 33.423, "b": 3.892, "c": 14.464, "beta": 90.36}, "sites": [["Bi", "4i", 0.1344, 0, 0.4855], ["Bi", "4i", 0.3228, 0, 0.7699], ["Bi", "4i", 0.447, 0, 0.2902], ["In", "2a", 0, 0, 0], ["In", "2c", 0, 0, 0.5], ["In", "4i", 0.0698, 0, 0.22], ["In", "4i", 0.2179, 0, 0.9161], ["In", "4i", 0.3264, 0, 0.2799], ["In", "4i", 0.4022, 0, 0.0059], ["S", "4i", 0.0057, 0, 0.3187], ["S", "4i", 0.0621, 0, 0.9013], ["S", "4i", 0.1144, 0, 0.6816], ["S", "4i", 0.1251, 0, 0.1028], ["S", "4i", 0.193, 0, 0.3482], ["S", "4i", 0.2217, 0, 0.7372], ["S", "4i", 0.2277, 0, 0.0902], ["S", "4i", 0.3185, 0, 0.4591], ["S", "4i", 0.3376, 0, 0.1016], ["S", "4i", 0.397, 0, 0.6897], ["S", "4i", 0.4472, 0, 0.4729], ["S", "4i", 0.4661, 0, 0.8947]], "relaxed_in": "r²SCAN", "starting_structure": "a calculated one from the Materials Project"}, "values": {"host_band_gap_eV": 2.09, "stable_charges": [3, 1], "further_charges_may_be_stable": true, "transition_levels": [{"charges": "+3/+1", "above_valence_band_eV": 1.17, "below_conduction_band_eV": 0.91}], "formation_energy_with_fermi_level_at_valence_band_top_eV": {"+3": -3.28, "+2": -2.06, "+1": -0.93}, "formation_energy_with_fermi_level_in_mid_gap_eV": -0.15, "growth_for_these_energies": {"favours_the_defect": "most", "chemical_potentials_from_elements_at_0_K_eV": {"In": -0.82}, "in_equilibrium_with": ["the phases into which the crystal would decompose, in its place", "elemental Bi", "solid In₂S₃ from the Materials Project", "solid BiInS₃ (structure by analogy)"]}, "opposite_growth": {"chemical_potentials_from_elements_at_0_K_eV": {"In": -1.92}, "in_equilibrium_with": ["the phases into which the crystal would decompose, in its place", "elemental S", "solid In₂S₃ from the Materials Project"], "adds_to_formation_energy_eV": 1.1}, "capture_of_a_carrier": {"charge_before": 1, "captures": "hole", "zero_phonon_line_eV": 1.12, "relaxation_energy_eV": 0.47, "mean_phonon_energy_meV": 21, "huang_rhys_factor": 23.0, "classical_barrier_to_nonradiative_capture_eV": 0.22, "emission_peak_if_radiative_eV": 0.65, "emission_width_at_300_K_eV": 0.38}}, "ground_state": {"method": "r²SCAN", "program": "our DFT code", "energy_above_hull_meV_per_atom": 10, "magnetic_order": "none"}, "notes_on_the_results": {"notes": ["Aligned by the mean electrostatic potential, HSE06's valence-band top lies 0.33 eV below r²SCAN's, and its conduction-band bottom 0.12 eV above r²SCAN's, whose gap is 1.64 eV with the supercell's settings. These values leave out spin–orbit coupling, which narrows the ground state's gap by 0.12 eV. Unless it is said below, a deep level stays put while those edges move, so its depth changes by that edge's shift.", "The level (+3/+1) takes more than one electron at once, but there the charge +2 lies 0.05 eV higher, so near that a negative U isn't shown. It isn't known whether the defect can turn negative.", "At a charge of +3, it has 4 S at 2.47 to 2.59 Å. At a charge of +1, it has 7 S at 2.91 to 3.39 Å.", "These energies put the crystal 10 meV per atom above its competing phases of other formulas, which is within the functional's error, so it is taken as level with them, which narrows the chemical potentials' range or fixes them. From its element at 0 K, whatever else that would form, it costs 0.82 eV less.", "At a charge of +1 the defect can capture a hole from the valence-band top, which frees 1.12 eV. The atoms then move, by 7.2 amu^½ Å in mass-weighted distance, and give 0.47 eV to phonons, so the emission peaks at 0.65 eV. Of that relaxation, 0.11 eV is the correction for the cell's size, mostly for the ions' polarisation beyond it. The motion and its forces are only those within the cell. By the forces that set off that motion, the phonons' mean energy is 21 meV, and so the Huang–Rhys factor is 23. That makes the band 0.23 eV wide at half its height in the cold, and 0.38 eV at 300 K. The two states' parabolas cross 0.22 eV up, which is the classical barrier to capture without light. Any error in HSE06's gap passes into these energies. This capture is at the level (+2/+1), 1.12 eV above the valence-band top and 0.96 eV below the conduction-band bottom. That isn't among the levels above, since the state at a charge of +2 misses being stable by 0.05 eV where it comes nearest. In that state, with one unpaired electron and 41% of the atoms' spin on one In, it has 6 S at 2.64 to 3.18 Å. Stiff modes rule the phonons' mean energy, so the Huang–Rhys factor is a lower bound. In our tests in GaN, this method's emission peaks were 0.15 to 0.9 eV too low.", "These further numbers aren't settled. With a calculated band mass of 0.75 free-electron masses, a hydrogen-like model would bind the electron at a charge of 0 by under 0.01 eV.", "No charge more negative than +1 was calculated. The defect may rearrange again to take more carriers, so which of those are stable isn't known.", "These numbers aren't settled, and are only for information. With the Fermi level at the valence-band top, the formation energy came out at 1.15 eV or less at a charge of 0. A bound isn't a run's energy, but that of the next charge with a weakly bound carrier added.", "With the Fermi level less than 1.09 eV above the valence-band top its energy is below zero, so it would form until it had pushed the Fermi level back.", "The remaining notes are on the crystal's structure and ground state.", "The ground state's band edges weren't searched for again with spin–orbit coupling, so its gap with that may be too wide.", "Spin–orbit coupling narrows the gap in r²SCAN little, if at all. In our tests on such compounds of Pb, Bi or Po, that gap was typically 20 to 30% narrower than HSE06's, which may itself be too wide."], "on_the_method": {"known_error": "This sort of defect wasn't checked systematically, but donors' levels deeper than 0.1 eV were 0.4 eV from measured ones on average, and anion vacancies' 0.6 eV; formation energies were 0.5 eV off for Schottky and Frenkel pairs, nearly all in halides, and a like calculation of neutral oxygen vacancies was 0.8 eV off."}}, "run_times": {"this_property": ["Our DFT code, r²SCAN single point (40 atoms, 20 k-points): 7 s on 16 vCPUs (AMD EPYC).", "Our DFT code, HSE06 single point with band energies (40 atoms, 10 k-points, bands at 4 k-points): 4.7 min on 32 vCPUs (AMD EPYC).", "Our DFT code, r²SCAN single point with band energies (40 atoms, 40 k-points, bands at 4 k-points): 12 s on 16 vCPUs (AMD EPYC).", "Our DFT code, r²SCAN DFPT Γ-point phonons, permittivity and Born charges with their ground state (40 atoms, 40 k-points, further k-points of its own for the field's response): 10 min on 16 vCPUs (AMD EPYC).", "Our DFT code, r²SCAN DFPT Γ-point phonons with their ground state (40 atoms, 96 k-points): 39 min on 16 vCPUs (AMD EPYC).", "pydefect, finite-size charge corrections, 13 runs: 2 to 4 s each on 4 vCPUs (AMD EPYC), summing to 33 s.", "Its runs, timed or not, include those on the perfect crystal, and any on an element, but not those behind its hull of competing phases."]}}